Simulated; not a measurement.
{"subject": "Segregation of Si to the coincidence interface of Rh(111) with O-terminated α-quartz SiO2(0001)", "series": ["Guests at the coincidence interface of Rh(111) with O-terminated α-quartz SiO2(0001), in which the guest changes", "Si at the interfaces of Rh (fcc), in which the other material or the faces that meet changes"], "method": "Plane-wave PAW r²SCAN in our DFT code, at a cutoff of 540 eV, with no spin–orbit coupling, zero-point energy or entropy. The periodic cell has 160 sites and one guest for every 0.81 nm² of the interface, 9.7 Å from its images. Its size is fixed, and its second interface, whose atoms are held, is 14.8 Å away across the Rh. The learned potential PET-MAD proposed forms at the interface from 100 starts, and from more in a second search. r²SCAN relaxed 9 of those forms, mostly the likeliest to be lowest. The perfect crystal, in a cell of 108 sites, was searched likewise. The starts had the guest both on sites and in holes, and an atom that it replaces goes to the perfect crystal. A guest beside a vacancy wasn't tried, and a large one may lie lower there. Nor was it tried on the sites of the SiO2 or inside that, where it may lie lower. Relaxations ran to 0.015 eV/Å, looser than the program's default, on 6 k-points with a Gaussian smearing of 0.25 eV. Each energy is a single point on 28 k-points, at a smearing of 0.15 eV, with a search for lower electronic states, extrapolated to no smearing. In those the program solves a few k-points and interpolates to the rest, which isn't its default, and the search's trials take a coarser mesh. The other cells' meshes are about as dense. The other methods are such single points on r²SCAN's lowest structures, scaled to their own volume of Rh: PBEsol (510 eV, lengths × 0.9943) and RPBE (510 eV, lengths × 1.0142). Neighbours are an element's atoms up to 1.25 times as far as its nearest. A segregation energy is a form's energy less that of the guest's lowest form in the perfect crystal, so a negative one means that the interface binds it. Whether the guest would dissolve or precipitate isn't tested.", "known_errors": "In our tests on 6 cases at interfaces, twice the area moved the lowest segregation energy by 0.04 eV on average (8% of the mean size, and at most 0.11 eV), and the change in the work of separation by 0.07 eV on average (8% of the mean size, and at most 0.18 eV). Harder searches on other potentials found a form over 0.05 eV lower, in the bulk or at the interface, in none of 20 random cases, and on the faces in 4 of 20. None of those tests had a compound wire or SiO2. ", "lab_check": "Too few measurements could be compared to pass or fail our segregation energies at interfaces. Against the only one, a loosely measured enthalpy at Al's interface with Al₂O₃, r²SCAN bound the guest too weakly, by 57% of the measured size.", "clean_interface": {"method": "r²SCAN", "surface_cells_of_wire_and_partner": [13, 4], "angle_between_their_shortest_lattice_vectors_deg": 13.9, "wire_strain_percent": 0, "partner_principal_strains_percent": [-1.5, -1.5], "wire_thickness_A": 14.8, "partner_thickness_A": 11.1, "wire_atoms_in_a_full_layer": 13, "wire_atoms_added_at_the_interface": 1, "wires_outer_layers": [{"atoms": 1, "spacing_from_the_partners_first_layer_A": -0.61}, {"atoms": 13, "spacing_from_the_partners_first_layer_A": 1.71}], "pairs_across_the_interface": {"Rh-O": {"shortest_A": 1.97, "within_2.5_A": {"pairs_per_nm2": 20.9, "mean_A": 2.13}}, "Rh-Si": {"shortest_A": 2.73, "within_3.04_A": {"pairs_per_nm2": 3.7, "mean_A": 2.9}}}, "parted_face": "The faces keep the interface's own arrangement or number of atoms, so they aren't both perfect.", "work_of_adhesion_against_a_perfect_face_J_m2": 3.69, "work_of_parting_one_layer_within_the_wire_J_m2": 4.72, "bonds_that_the_partners_bare_face_formed_A": {"O-O": [1.61, 1.61, 1.61, 1.61]}, "found_by": "learned potentials' searches over translations and the number of the wire's atoms, with the lowest forms relaxed in r²SCAN. The orientation and termination were chosen, and the interface was kept sharp."}, "doubts": ["Some of these results are doubtful; see the notes after them."], "in_the_perfect_crystal": [{"form": "in place of Rh", "r²SCAN": {"site_without_the_guest": {"neighbours": "12 Rh at a mean 2.69 Å", "Voronoi_volume_A3": 13.7}, "guest_to_neighbours_A": {"Rh": [2.66, 2.66, 2.66, 2.66, 2.66, 2.66, 2.66, 2.66, 2.66, 2.66, 2.66, 2.66]}, "guest_Voronoi_volume_A3": 13.3, "largest_move_of_the_host_A": 0.03, "guest_Bader_charge_e": 0.66}}], "at_the_interface": [{"form": "in place of Rh, 1.4 Å from the plane, towards the SiO2", "such_places_per_nm2": 1.23, "r²SCAN": {"site_without_the_guest": {"neighbours": "4 O at a mean 2.05 Å and 1 Rh at a mean 2.46 Å", "Voronoi_volume_A3": 12.4}, "guest_off_that_site_A": 0.45, "guest_to_neighbours_A": {"O": [1.63, 1.64, 1.65]}, "guest_Voronoi_volume_A3": 9.4, "largest_move_of_the_host_A": 1.2, "guest_Bader_charge_e": 2.98, "segregation_energy_eV": -2.99}}, {"form": "interstitial, 0.7 Å from the plane, towards the SiO2", "such_places_per_nm2": 1.23, "r²SCAN": {"nearest_site_of_the_clean_cell_A": 1.47, "guest_to_neighbours_A": {"O": [1.62, 1.69]}, "guest_Voronoi_volume_A3": 10.6, "largest_move_of_the_host_A": 1.08, "guest_Bader_charge_e": 2.52, "segregation_energy_eV": -1.53}}, {"form": "in place of Rh, on the plane (the tightest site)", "such_places_per_nm2": 1.23, "r²SCAN": {"site_without_the_guest": {"neighbours": "2 O at a mean 2.09 Å and 9 Rh at a mean 2.76 Å", "Voronoi_volume_A3": 13.0}, "guest_off_that_site_A": 0.89, "guest_to_neighbours_A": {"O": [1.66, 1.71]}, "guest_Voronoi_volume_A3": 12.1, "largest_move_of_the_host_A": 0.87, "guest_Bader_charge_e": 1.95, "segregation_energy_eV": -1.25}}, {"form": "in place of Rh, 0.9 Å from the plane", "such_places_per_nm2": 1.23, "r²SCAN": {"site_without_the_guest": {"neighbours": "1 O at a mean 2.01 Å and 9 Rh at a mean 2.67 Å", "Voronoi_volume_A3": 13.8}, "guest_to_neighbours_A": {"O": [1.66]}, "guest_Voronoi_volume_A3": 12.3, "largest_move_of_the_host_A": 0.86, "guest_Bader_charge_e": 1.37, "segregation_energy_eV": -1.19}}, {"form": "interstitial, 0.7 Å from the plane, towards the SiO2", "such_places_per_nm2": 1.23, "r²SCAN": {"nearest_site_of_the_clean_cell_A": 1.32, "guest_to_neighbours_A": {"O": [1.63, 1.65], "Rh": [2.23, 2.27, 2.72]}, "guest_Voronoi_volume_A3": 10.0, "largest_move_of_the_host_A": 0.97, "guest_Bader_charge_e": 2.52, "segregation_energy_eV": -1.09}}, {"form": "interstitial, 0.7 Å from the plane, towards the SiO2", "such_places_per_nm2": 1.23, "r²SCAN": {"nearest_site_of_the_clean_cell_A": 1.01, "guest_to_neighbours_A": {"O": [1.59, 1.66]}, "guest_Voronoi_volume_A3": 10.7, "largest_move_of_the_host_A": 1.12, "guest_Bader_charge_e": 2.48, "segregation_energy_eV": -1.03}}], "lowest_form": {"segregation_energy_eV": {"r²SCAN": -2.99, "PBEsol": -2.79, "RPBE": -3.13}, "agreement": "The methods agree on the sign. In r²SCAN, PBEsol and RPBE the interface binds the guest. They span 0.34 eV, or 11% of the largest.", "second_code": "On the same structures and the relaxations' k-points, VASP's r²SCAN differs from our DFT code's by +0.020 eV, or 0.7% of the value."}, "cohesion": {"method": "The cell is parted between its two materials by 13 Å of vacuum, with a dipole correction, and relaxed. The change in the work of separation is the guest's energy on the faces less that in its lowest form at the interface (Rice and Wang's measure), so a positive one strengthens it and a negative one embrittles it. This is ideal brittle parting, with no plasticity, and it matters only as far as the guest gathers there. r²SCAN relaxed 3 of the potential's forms on the faces. The two materials stay joined at the cell's second interface.", "lab_check": "This sort missed its lab check, of the sign of a guest's effect on adhesion. With the guest in the lowest form that counted on either face, r²SCAN (in some cases r²SCAN+rVV10) had the right sign in 12 of 13 cases where it lowers a measured adhesion, and in 6 of 11 where it raises one (3 of 11 before we found values on oxides' faces unsound, and stopped counting them). With the guest kept on the wire's face those were 9 of 13 and 9 of 11. Most of the measurements are loose, and a bare face can be far more reactive than a real one.", "doubts": ["The bare oxygen-rich face is far more reactive than a real one, and the lowest way of pairing its oxygens wasn't searched for.", "Some of these results are doubtful; see the notes after them."], "with_the_guest_on_the_face_of_the_wire": {"form": "in place of Rh, 0.2 Å beneath the outermost plane of the face of Rh, which is only of adatoms", "r²SCAN": {"site_without_the_guest": {"neighbours": "3 Rh at a mean 2.45 Å"}, "guest_to_neighbours_A": {"Rh": [2.28, 2.29, 2.29]}, "largest_move_of_the_host_A": 0.03, "guest_Bader_charge_e": 0.93, "change_in_work_function_eV": 0.47, "segregation_energy_eV": -1.27}, "change_in_work_of_separation_eV_per_guest": {"r²SCAN": 1.72, "PBEsol": 1.36, "RPBE": 2.02}, "at_this_coverage": {"r²SCAN": {"J_m2": 0.34, "percent_of_the_clean_work": 8.5}}, "agreement": "The methods agree on the sign. In r²SCAN, PBEsol and RPBE it raises the work of this parting, which may not be the easiest. They span 0.66 eV, or 33% of the largest."}, "with_the_guest_on_the_face_of_the_other_material": "No value is given. That parting may be the easier one.", "notes_on_the_results": {"doubts": ["In r²SCAN, on the faces, the cell without the guest is magnetic, which may be an artefact.", "So its faces are metastable, and the value of a guest that disturbs them is unsure by up to about 3.2 eV.", "The clean cell has one extra Rh atom in a pocket of the oxide, which the cut leaves as a loosely bound adatom. "]}}, "structure": {"about": "The lowest form at the interface, relaxed in r²SCAN, in Å, from the guest outwards. The interface is normal to z.", "cell": [[9.406, 2.327, 0.0], [-6.718, 6.982, 0.0], [1.248, 0.172, 25.909]], "atoms": "Si 0.00 0.00 0.00; O 1.35 -0.10 0.90; O -1.34 -0.60 0.72; O -0.24 1.63 -0.10; Rh 0.34 -0.58 -2.16; Rh -0.99 1.73 -2.13; Si -1.63 -2.20 1.03; Si 2.62 -1.11 1.00; Si -0.70 2.91 0.85; O -0.27 -2.64 1.77; Rh -2.32 -0.56 -2.12; Rh 1.70 1.76 -2.11; O 2.74 -1.88 -0.42; O -1.81 2.21 1.78; O -2.01 -2.94 -0.36; Rh -0.99 -2.87 -2.10; Rh 3.04 -0.57 -2.05; Si 0.80 -2.24 2.91; O 0.58 3.35 1.70; O 2.26 -2.07 2.24; O 1.43 1.37 3.25; O 0.37 -0.92 3.76; Rh 1.71 -2.88 -2.04; O -1.11 4.03 -0.22; Si 1.79 2.80 2.63; O 4.03 -0.42 1.37; O -2.85 -2.48 2.02; Rh -1.01 0.21 -4.27; O -4.40 0.39 -0.29; O 3.13 2.63 1.74; Si -3.11 1.83 2.64; O -3.15 0.30 3.20; Rh -3.69 1.68 -1.99; Si 0.86 0.46 4.45; Rh 0.32 4.09 -2.06; Rh 1.72 0.21 -4.25; Rh 0.35 -2.17 -4.24; Rh 0.33 2.55 -4.24; O -4.39 2.08 1.69; Rh -2.35 -2.12 -4.26; O 0.94 -3.49 3.89; O -0.39 1.20 5.18; Rh -2.38 2.52 -4.15; Rh -5.04 -0.57 -1.99; Si -5.38 1.22 0.74; Rh 3.05 -2.14 -4.21; Rh -3.71 0.20 -4.23; Rh 4.40 -2.92 -1.97; O -3.06 2.78 3.93; Si 5.11 -0.57 2.57; Rh 3.03 2.54 -4.20; O 1.92 3.84 3.85; Si -3.88 -0.57 4.36; O 2.04 0.25 5.55; Rh 4.38 0.21 -4.13; O -1.45 -3.20 4.94; O 4.77 0.48 3.74; Rh 5.77 -0.51 -2.02; Rh -1.03 -4.46 -4.20; O -2.80 -1.03 5.47; Si -0.23 -4.23 4.70; O 5.11 -2.06 3.22; O 3.28 -1.97 5.12; Rh 0.33 0.99 -6.39; Rh -1.01 -1.34 -6.40; O -6.37 2.15 -0.12; Si -0.54 2.38 6.28; O -1.22 3.66 5.56; Rh 1.68 -1.33 -6.42; Si -1.91 -2.20 6.12; Si 4.40 -2.88 4.44; Rh -2.37 1.00 -6.39; Si 2.86 -0.93 6.27; Rh -6.42 1.80 -2.06; Rh -5.04 2.54 -4.17; O -0.65 -1.53 6.85; Rh 3.02 0.99 -6.41; O -5.07 0.28 5.06; Rh -1.02 3.32 -6.40; Rh 0.33 -3.68 -6.40; O 0.93 2.81 6.77; Rh 1.67 3.31 -6.40; Rh 5.70 -2.12 -4.22; Rh -3.71 -1.34 -6.39; Rh -2.37 -3.66 -6.41; O 1.91 -1.64 7.35; Rh 4.35 -1.34 -6.38; O -1.36 1.87 7.58; O -3.77 1.48 6.89; Rh -3.71 3.32 -6.38; Si 0.46 -1.67 8.02; Rh -5.05 0.99 -6.39; O 4.17 -0.45 7.06; Si -5.26 1.12 6.42; Rh 0.31 -0.56 -8.59; Si -2.81 1.49 8.17; O 3.41 2.69 7.63; Si 1.87 2.98 8.08; Rh -1.03 1.77 -8.58; Rh -2.38 -0.56 -8.59; Rh 1.66 1.78 -8.60; O -6.25 2.35 6.09; O 0.29 -0.39 9.05; Rh 3.01 -0.55 -8.59; Rh -1.04 -2.89 -8.59; Rh 1.66 -2.88 -8.59; O 0.41 -3.00 8.91; O -2.69 0.10 9.05; O 1.66 1.78 9.18; Rh -3.71 1.77 -8.58; Rh 0.31 4.10 -8.60; Si 5.36 -0.98 8.03; O 6.71 -0.78 7.18; O 1.51 4.34 8.84; Rh -5.06 -0.55 -8.59; Rh 4.34 -2.89 -8.59; O -3.53 2.55 9.21; Rh 5.69 -0.56 -8.58; O 5.20 -2.43 8.71; Rh -1.16 -0.36 10.52; O 5.44 0.09 9.28; Rh -1.03 0.23 -10.76; Rh -6.40 1.78 -8.59; Rh 1.50 -0.42 10.79; Rh 1.64 0.23 -10.79; Rh 0.23 1.98 10.78; Rh 0.29 -2.10 -10.77; Rh 0.31 2.55 -10.78; Rh 0.17 -2.74 10.83; Rh -2.39 -2.08 -10.80; Rh -2.38 2.56 -10.79; Rh 2.88 1.96 10.80; Rh -2.46 2.05 10.90; Rh 2.99 -2.09 -10.78; Rh -2.55 -2.69 10.80; Rh -3.72 0.23 -10.79; Rh -3.86 -0.30 10.78; Rh 2.89 -2.66 10.81; Rh 4.33 0.23 -10.76; Rh 4.16 -0.35 10.82; Rh -1.04 -4.43 -10.78; Rh 1.51 4.33 10.79; Rh -5.15 1.98 10.79; Rh -5.07 2.56 -10.78; Rh 5.54 -2.66 10.70; Rh 5.68 -2.10 -10.79; Rh -6.42 0.23 -10.81; Rh 0.29 1.02 -12.93; Rh 0.17 -1.12 12.92; Rh -1.12 1.20 12.91; Rh -2.48 -1.12 12.93; Rh 2.87 -1.13 12.90; Rh 0.19 3.54 12.90; Rh -1.18 -3.44 12.92; Rh 0.28 -3.62 -12.94; Rh 4.24 1.22 12.91; Rh 4.32 -1.30 -12.93; Rh 2.89 3.55 12.91; Rh -3.72 3.37 -12.93; Rh -5.07 1.02 -12.93"}, "notes_on_the_results": {"doubts": ["A form that counts at the interface moves three or more of the host's atoms by over 0.6 Å in this narrow cell, so its energy may depend on the coverage. "]}, "run_times": ["relaxations with the learned potential PET-MAD, which propose the guest's sites, 3 runs (108 to 160 atoms): 167 to 1,497 s each on 16 vCPUs (AMD EPYC, Intel Xeon).", "r²SCAN relaxation in our DFT code, 3 runs (108 to 109 atoms): 141 to 248 s each on 8 vCPUs (AMD EPYC, Intel Xeon).", "r²SCAN single point, with a search for lower electronic states, in our DFT code, 5 runs (108 to 160 atoms): 40 to 163 s each on one H100.", "r²SCAN single point, with a search for lower electronic states, in our DFT code, 6 runs (108 to 161 atoms): 487 to 2,565 s each on 16 vCPUs (AMD EPYC, Intel Xeon).", "PBEsol stresses of the perfect crystal, for its lattice, in our DFT code (1 atoms): 6 s on 16 vCPUs (AMD EPYC).", "PBEsol single point, with a search for lower electronic states, in our DFT code (108 atoms): 182 s on 16 vCPUs (AMD EPYC).", "PBEsol single point, with a search for lower electronic states, in our DFT code, 3 runs (108 to 160 atoms): 26 to 40 s each on one H200.", "RPBE stresses of the perfect crystal, for its lattice, in our DFT code (1 atoms): 5 s on 16 vCPUs (AMD EPYC).", "RPBE single point, with a search for lower electronic states, in our DFT code (108 atoms): 269 s on 16 vCPUs (AMD EPYC).", "RPBE single point, with a search for lower electronic states, in our DFT code, 5 runs (108 to 160 atoms): 22 to 65 s each on one H100.", "r²SCAN relaxation in our DFT code, 5 runs (160 atoms): 19 to 99 s each on one H100.", "r²SCAN relaxation in our DFT code, 15 runs (160 to 161 atoms): 358 to 1,726 s each on 16 vCPUs (AMD EPYC, Intel Xeon).", "r²SCAN single point, with a search for lower electronic states, in our DFT code (160 atoms): 61 s on one H200.", "r²SCAN relaxation in our DFT code, 4 runs (160 atoms): 22 to 105 s each on one H200.", "PBEsol single point, with a search for lower electronic states, in our DFT code, 2 runs (160 atoms): 25 to 46 s each on one H100.", "r²SCAN relaxation in our DFT code (161 atoms): 2,208 s on 32 vCPUs (AMD EPYC 9755)."]}